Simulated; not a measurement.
{"formula": "Ni12Ga3Ge", "space_group": "P4/mmm", "property": "magnetocrystalline anisotropy and orbital moments", "method": {"name": "r²SCAN with spin–orbit coupling, in the projected form, by second variation, summed by tetrahedra, without the spins' canting", "program": "dft", "known_error": "On 20 ferromagnetic metals in our tests, given their measured structures and orders, it had the measured easy direction for 16 and the anisotropy constant within a factor of two for 10, but another order can reverse its sign. r²SCAN has no unique form for spins that can tilt. On 60 random magnets with small cells, in the DFT code but with smearing, older PAW data and coarser k-meshes, the spin–orbit part in its multicollinear form, which we trust less, differed from the projected form's by a median of 21%, and had the other sign for 6."}, "notes": ["The anisotropy is for 0 K, and includes the dipolar energy. We haven't tested the orbital moments against measurements.", "An element's sites are numbered as they come in the structure."], "caution": "Some of these results are doubtful; see the notes after them.", "values": {"anisotropy_constant_MJ_per_m3": 0.019, "anisotropy_energy_meV_per_magnetic_atom": 0.0018, "easy_axis": "c", "direction_is_clear_of_the_k_point_error": false, "spin_magnetisation_T": 0.22, "orbital_moments_μB": {"spins along c": {"Ni1": 0.019, "Ni2": 0.008, "Ni3": 0.017, "Ni4": 0.023, "Ni5": 0.019}, "spins along a": {"Ni1": 0.023, "Ni2": 0.014, "Ni3": 0.024, "Ni4": 0.021, "Ni5": 0.015}}}, "structure": {"cell": {"a": 3.537, "c": 14.16}, "sites": [["Ni", "1a", 0, 0, 0], ["Ni", "1b", 0, 0, 0.5], ["Ni", "2g", 0, 0, 0.2508], ["Ni", "4i", 0, 0.5, 0.1251], ["Ni", "4i", 0, 0.5, 0.3757], ["Ga", "1c", 0.5, 0.5, 0], ["Ga", "2h", 0.5, 0.5, 0.2495], ["Ge", "1d", 0.5, 0.5, 0.5]], "relaxed_in": "r²SCAN", "starting_structure": "a calculated one from the Alexandria database"}, "ground_state": {"method": "r²SCAN", "program": "dft", "energy_above_hull_meV_per_atom": 1, "magnetic_order": "ferromagnetic"}, "notes_on_the_results": {"notes": ["Spin–orbit coupling is added to the collinear state by second variation. In r²SCAN the spin moments within atomic spheres are Ni1 0.38, Ni2 0.22, Ni3 0.37, Ni4 0.38, Ni5 0.29, Ga1 −0.03 μB.", "The easy axis comes out as c. Spins at right angles to it, along a, cost 0.0018 meV per magnetic atom more, so K = 0.0191 MJ/m³, to within about 0.0321 from the k-points and how they are summed. K is too near its error, so which direction is easier isn't settled.", "In meV per magnetic atom, the energy along a less that along c is made of +0.0008 from spin–orbit coupling in second variation with smearing, +0.0010 from removing the smearing and +0.0000 from the dipolar fields between the atoms (without a sample's shape). Half the change in each element's spin–orbit energy is Ni +0.0001, Ga +0.0004, Ge +0.0003. That splits what two elements cause together equally between them, and would add up to the first part if second order were exact. The shares leave out what removing the smearing adds, so they are at best a rough guide to which element causes the anisotropy.", "Orbital moments are means over a site's atoms, projected on orthogonalised (Löwdin) atomic orbitals, in second variation, and positive where parallel to the atom's spin.", "The anisotropy field 2|K|/M would be 0.220 T and the hardness 0.71, but no field, magnetic hardness or energy product is given as a value, since K's sign isn't settled.", "The dipolar part is summed over the spin density of the run without spin–orbit coupling. It leaves out each atom's field on itself, taking an atom to be all the points that lie nearest to it.", "In its projected form, r²SCAN sees the spin density only along the direction that is being tested, so a tilt of the spins away from that direction has no exchange field. Symmetry lets the spins cant when they lie along some of these directions. The projected form leaves out the energy of that canting, which can exceed the whole anisotropy, and reverse its sign.", "The finest k-mesh has 2,904 points. The directions' energies are summed on it by tetrahedra, which have no smearing but converge more slowly with the k-mesh. The density, the spin and orbital moments and the elements' shares have a Gaussian smearing of 0.1 eV. The PAW data and the cutoff, of 528 eV, are the defaults of the DFT code.", "The remaining notes are on the crystal's structure and ground state.", "DFT often gives a metal weak moments that the real one lacks, so this one's may not be real."]}, "run_times": {"this_property": ["r²SCAN single point (16 atoms, 363 k-points, spin-polarised): 26 s on 8 vCPUs (Intel Xeon).", "NumPy and SciPy, dipolar sum over the spin density: 7 s on 8 vCPUs (Intel Xeon).", "r²SCAN single point with force-theorem magnetic anisotropy, continued from the converged state (16 atoms, 363 k-points, 2,904-point k-mesh for the non-self-consistent bands, spin-polarised): 4.6 min on 8 vCPUs (Intel Xeon).", "Together these used 41 vCPU-minutes."]}}